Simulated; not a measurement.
{"formula": "C2H4ONF", "space_group": "P-1", "property": "Bader charges", "method": {"name": "r²SCAN+rVV10, with Bader's analysis of the density", "program": "our DFT code", "known_error": "In our tests on over 100 crystals, our DFT code's and VASP's mean charges of an element differed by 0.01 e in the median, and by about 0.3 e at most, in perchlorates, where our DFT code's match a calculation with all the electrons."}, "notes": ["Sites are numbered by element in the order of the structure's list, and are given only where an element's atoms differ by 0.05 e or more.", "A Bader charge is not an oxidation state: in a salt it's usually smaller, and in an alloy it also counts how the atoms share the space.", "Our own script averages the atoms' charges, and gives any maximum of the density on a bond between two like atoms of a non-metal or metalloid to those atoms.", "The remaining notes are on the crystal's structure and ground state.", "In a crystal of molecules, the gap in r²SCAN+rVV10 was typically 35 to 45% narrower than by G₀W₀ in our tests."], "structure": {"cell": {"a": 5.056, "b": 4.983, "c": 6.488, "alpha": 100.65, "beta": 102.59, "gamma": 98.35}, "sites": [["C", "2i", 0.1553, 0.3877, 0.1983], ["C", "2i", 0.2635, 0.6719, 0.3453], ["H", "2i", 0.1513, 0.8211, 0.279], ["H", "2i", 0.2324, 0.6685, 0.5063], ["H", "2i", 0.2568, 0.0701, 0.0077], ["H", "2i", 0.4665, 0.6518, 0.8556], ["O", "2i", 0.0941, 0.7148, 0.8345], ["N", "2i", 0.3302, 0.2613, 0.1109], ["F", "2i", 0.4556, 0.2419, 0.6363]], "relaxed_in": "r²SCAN+rVV10", "starting_structure": "a measured one from the Crystallography Open Database"}, "values": {"mean_charges_e": {"C": 1.04, "H": 0.31, "O": -1.27, "N": -1.35, "F": -0.68}, "charges_of_unlike_sites_e": {"C1": 1.57, "C2": 0.51, "H1": 0.09, "H2": 0.12, "H3": 0.5, "H4": 0.51}, "mean_basin_volumes_Å3": {"C": 6.3, "H": 4.1, "O": 16.5, "N": 15.5, "F": 15.2}}, "ground_state": {"method": "r²SCAN+rVV10", "program": "our DFT code", "energy_above_hull_meV_per_atom": 204, "magnetic_order": "none"}, "notes_on_the_results": {"notes": ["The remaining notes are on the crystal's structure and ground state.", "Its volume ends 12% smaller and its cell's b ends 7% shorter than in the measured structure from which it began. The calculation leaves out thermal and zero-point expansion."]}, "run_times": {"this_property": ["Our DFT code, r²SCAN+rVV10 single point with Bader charges (18 atoms, 280 k-points): 10 s on 16 vCPUs (AMD EPYC)."]}}